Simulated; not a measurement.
{"formula": "TiCoSi", "space_group": "Pnma", "property": "phonon-limited electrical resistivity", "method": {"name": "An attempt at harmonic phonons and their coupling to the electrons by linear response in r²SCAN, without spin–orbit coupling, and then at the Boltzmann equation, whose result our own script scales to the converged plasma energy", "program": "dft", "known_error": "In our tests it gave 0.35 to 1.6 times the measured resistivities of 37 compounds, and typically 0.85 times."}, "notes": ["Spin fluctuations are left out, and if they are strong here they would add to the resistivity.", "The remaining notes are on the crystal's structure and ground state.", "r²SCAN can give a metal moments that are too large, or that the real one lacks, and can choose the wrong order."], "caution": "Some of these results are doubtful; see the notes after them.", "structure": {"cell": {"a": 6.064, "b": 3.732, "c": 6.822}, "sites": [["Ti", "4c", 0.0109, 0.25, 0.1922], ["Co", "4c", 0.1498, 0.25, 0.5626], ["Si", "4c", 0.276, 0.25, 0.8856]], "relaxed_in": "r²SCAN", "starting_structure": "a calculated one from the Materials Project"}, "values": {"resistivity_300K_microohm_cm": null}, "ground_state": {"method": "r²SCAN", "program": "dft", "energy_above_hull_meV_per_atom": 0, "magnetic_order": "ferromagnetic"}, "notes_on_the_results": {"notes": ["No value is given. The ground state has moments, which a run in PBEsol didn't keep, and this calculation is of the crystal without them.", "The run's numbers follow all the same. They may be far off.", "The DFT code relaxed the crystal again in r²SCAN, where its volume is 0.6% smaller. Linear response gave its harmonic phonons and their coupling to the electrons, on a mesh that stands for a supercell 11 Å wide. The electrons' smearing of 0.4 eV, with which the phonons were calculated, can hide a weak charge-density wave. For the sums over the Fermi surface, the phonons and their coupling were interpolated onto a much denser mesh.", "By the Boltzmann equation, phonons give a perfect crystal 82.3 μΩ cm at 300 K, as the inverse of its mean conductivity. It is 111 along a, 81.3 along b and 66.1 along c.", "Carriers, in r²SCAN: a plasma energy of 2.64 eV, 0.77 states per eV per atom at the Fermi level, and a root mean square speed of 0.21 × 10⁶ m/s. The plasma energy is a root mean square over directions. It is 2.20 along a, 2.74 along b and 2.91 along c.", "Scattering: λ = 0.51, and λ_tr = 0.53 with each collision counted by how much it turns the current. Half of λ_tr comes from phonons under 23.7 meV. The lifetime, by Drude's formula, is 8.56 fs.", "In μΩ cm, the resistivity is 1207 λ_tr over the square of the plasma energy in eV, times 0.91 for how fully 300 K excites the phonons, and times 0.99 for the rest: the current favours the states that scatter least, and the bands change within kT of the Fermi level. With only the temperature and the phonons' excitation changed, as in Ziman's formula, it rises by 0.391% per K at 300 K, and falls to 8.97 μΩ cm at 77 K, where that formula errs high. Half of the resistivity at 77 K comes from phonons under 19.2 meV.", "The mean free path, weighted by the current, is 1.96 nm. That is so short that a real crystal's resistivity would begin to saturate, below this value. A square wire 8 nm wide along c, the best of three directions at right angles, would have 77.9 μΩ cm, if its walls scatter every electron diffusely. Wires in other directions may differ: in our two tests on cubic metals, they gave up to 7% more in NiAl, and about twice as much in ReO₃.", "By Drude's formula, the resistivity is scaled from the plasma energy on the Fermi surface's mesh to the converged one. The mean free path isn't scaled, and its change with the mesh isn't given. With an eighth of the points on the mesh for the Fermi surface, the resistivity comes out within 1%, and the wire's differs by under 1%. The full mesh's density of states is within 3% of the converged one. The phonons' own mesh wasn't refined. At q = (0, 0, 0.5), q = (0, 0.5, 0), q = (0, 0.5, 0.5), q = (0.5, 0, 0.5), q = (0.5, 0.5, 0) and q = (0.5, 0.5, 0.5) in the reciprocal axes of the cell that is given, where a distortion would double the primitive cell, the phonons are merely interpolated, so an instability there could be missed.", "The remaining notes are on the crystal's structure and ground state.", "Learned potentials relaxed some other structures of this formula and put them higher, and DFT didn't calculate them, so one may still be lower."]}, "run_times": {"this_property": ["r²SCAN single point, 2 runs (12 atoms): 9 s (60 k-points) and 33 s (588 k-points) on 4 vCPUs (Intel Xeon).", "r²SCAN relaxation (12 atoms, 240 k-points, 6 steps): 11 s on 16 vCPUs (Intel Xeon).", "r²SCAN DFPT electron–phonon coupling with its ground state, Boltzmann resistivity and Eliashberg equations (12 atoms, 324 k-points, 12-point q-mesh, 6,144-point fine k- and q-mesh): 71 min on 60 vCPUs (Intel Xeon).", "Together these used 71 vCPU-hours."]}}